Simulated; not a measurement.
{"formula": "Ba2NCl", "space_group": "R3m", "property": "band gap", "method": {"name": "HSE06, without phonons or spin–orbit coupling, but for the values that name the coupling", "program": "dft", "known_error": "In our tests on 150 semiconductors to which it gave 1 to 4 eV, HSE06 missed the measured gap by 0.3 eV on average, and was up to about 1 eV too narrow in ionic ones."}, "notes": ["Coordinates of k are in the reciprocal axes of the conventional cell."], "values": {"band_gap_eV": 2.28, "gap_type": "direct", "valence_top_at": "zone-boundary point k = (0, 0.5, 1)", "conduction_bottom_at": "zone-boundary point k = (0, 0.5, 1)", "least_direct_gap_eV": 2.28, "band_gap_with_spin_orbit_eV": 2.26}, "structure": {"cell": {"a": 4.024, "c": 23.001}, "sites": [["Ba", "3a", 0, 0, 0], ["Ba", "3a", 0, 0, 0.2039], ["N", "3a", 0, 0, 0.6014], ["Cl", "3a", 0, 0, 0.7682]], "relaxed_in": "r²SCAN+rVV10", "starting_structure": "a calculated one from the Alexandria database"}, "ground_state": {"method": "r²SCAN+rVV10", "program": "dft", "energy_above_hull_meV_per_atom": 0, "band_gap_eV": 1.59, "magnetic_order": "none"}, "notes_on_the_results": {"notes": ["The gap with spin–orbit coupling is HSE06's, less the 0.02 eV that the coupling takes from the gap in r²SCAN on this structure."]}, "run_times": {"this_property": ["HSE06 single point with band energies (4 atoms, 100 k-points, bands at 1 k-point): 17 s on 16 vCPUs (Intel Xeon).", "r²SCAN single point, 2 runs (4 atoms): 9 s (432 k-points) and 12 s (100 k-points) on 4 vCPUs (Intel Xeon).", "r²SCAN single point with band energies, 2 runs (4 atoms, 100 k-points): 5 s (bands at 5 k-points) and 23 s (bands at 68 k-points) on 4 vCPUs (Intel Xeon).", "r²SCAN+SOC single point with band energies (4 atoms, 100 k-points, with a search for the band edges over many further k-points): 13 s on 16 vCPUs (Intel Xeon).", "Together these used 11 vCPU-minutes.", "Of these, the runs added for a study of the band edges with spin–orbit coupling (methods run: r²SCAN, r²SCAN+SOC) used 6.7 vCPU-minutes.", "A calculation may also rest on runs that weren't added for it."]}}